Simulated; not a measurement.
{"formula": "SrF2", "space_group": "P-62m", "property": "electric field gradients and quadrupole couplings", "method": {"name": "r²SCAN", "program": "dft", "known_error": "In our tests on 74 crystals, 83 quadrupole couplings of various elements lay typically 10% from the measured ones, and within 25% four times in five, though small ones can be far off."}, "notes": ["The gradients are for atoms at rest. Vzz is the tensor's principal value of largest size. A coupling is the size of eQVzz/h, for the isotope's tabulated quadrupole moment Q (Stone, IAEA, INDC(NDS)-0833, 2021). A site's number counts its element's sites in the structure's order.", "The remaining notes are on the crystal's structure and ground state.", "The gap of a halide in r²SCAN is typically 25 to 35% too narrow, by our tests."], "caution": "Some of these results are doubtful; see the notes after them.", "structure": {"cell": {"a": 6.384, "c": 3.709}, "sites": [["Sr", "1a", 0, 0, 0], ["Sr", "2d", "1/3", "2/3", 0.5], ["F", "3f", 0.4131, 0, 0], ["F", "3g", 0.7432, 0, 0.5]], "relaxed_in": "r²SCAN", "starting_structure": "a calculated one from the Open Quantum Materials Database"}, "values": {"sites": {"Sr1": {"Vzz_1e21_V_per_m2": -5.99, "asymmetry": 0.0, "Vzz_axis": "along c", "isotope": "87Sr", "quadrupole_coupling_size_MHz": 44.2, "highest_NQR_line_MHz": 7.36}, "Sr2": {"Vzz_1e21_V_per_m2": 7.14, "asymmetry": 0.0, "Vzz_axis": "along c", "isotope": "87Sr", "quadrupole_coupling_size_MHz": 52.7, "highest_NQR_line_MHz": 8.78}, "F1": {"Vzz_1e21_V_per_m2": -2.15, "asymmetry": 0.73}, "F2": {"Vzz_1e21_V_per_m2": -0.31, "asymmetry": 0.81}}}, "ground_state": {"method": "r²SCAN", "program": "dft", "energy_above_hull_meV_per_atom": 33, "magnetic_order": "none"}, "notes_on_the_results": {"notes": ["Where the asymmetry is near 1, Vzz's sign and axis say little.", "The remaining notes are on the crystal's structure and ground state.", "The crystal lies 33 meV per atom above another structure of this formula, a measured one (COD 9009043) in space group Fm-3m."]}, "run_times": {"this_property": ["r²SCAN single point with electric field gradients (9 atoms, 360 k-points): 10 s on 4 vCPUs (AMD EPYC)."]}}